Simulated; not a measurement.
{"step": "CCCH2CH2C(O)O* + O* → CCCH2CHC(O)O* + OH*", "face": "Ir(100)", "about": "Part of a network of reactions for the thermal atomic layer deposition of Ir on itself. The slab was cut from the crystal at rev-vdW-DF2's lattice (a = 3.859 Å), and is 7.7 Å thick, with its lowest 60% of atoms held. In rev-vdW-DF2 its surface energy is 22% above that of the lowest face that was tried, (111). In rev-vdW-DF2's tests of this slab with Cl, CO and an adatom, a finer k-mesh than the energies' moved an energy of adsorption by up to 0.009 eV (0.5%), a wider cell (where the site was the same) by 0.02 eV (0.9%), and more held layers by 0.06 eV (3.3%), where the percentages are of those energies' mean size. This face is as it was cut. A real clean Ir(100) takes on a denser, nearly hexagonal top layer, which many adsorbates undo, and which wasn't calculated.", "method": "Plane-wave PAW DFT in our DFT code. rev-vdW-DF2 made the structures and vibrations, from starts that learned potentials proposed, and r²SCAN+rVV10, optB88-vdW and RPBE are single points on those structures. optB88-vdW is close kin to rev-vdW-DF2, so their agreement shows little, and RPBE has no dispersion, so it binds large fragments too weakly. A star marks what is adsorbed. Each fragment is alone in its cell on a clean face, where a film that grows is crowded and rough. Energies are electronic, with no zero-point energy unless they say so. The slab is Ir80, with its lowest 48 atoms held, in a cell of 1.19 nm² by 25 Å, with a dipole correction. Its k-mesh is 2×2 shifted for structures and 3×3 shifted for energies, which are extrapolated from a Gaussian smearing of 0.2 eV. Each energy had a search for lower electronic states. rev-vdW-DF2's also tested for a magnet, and the other methods have spin only where it found one. Wavenumbers are with the slab held still, so by the reduced mass the stretch of a bond to one of its atoms is too low, by up to about half where that atom is much the lighter. Reactants and products are each at their lowest found, and apart, from runs that aren't among those timed here. Atoms count as bonded within 1.22 times the sum of their covalent radii plus 0.1 Å, and hollows of different stacking aren't told apart.", "search": "The learned potential PET-MAD began 18 scans and 40 guesses with the bonds half made, and refined the lowest, which it also tried at 24 other places. Another learned potential climbed from 32 copies of the lowest tops. DFT tried 2 of the lowest paths, and a lower one may exist. Moves between sites and conformers are taken to be faster than the step. One calculator jumped between all these structures, which is the likely cause of any warning on its trajectory's energy.", "known_errors": ["Against 15 barriers of small molecules on Ru, Rh, Ir and NiAl, derived from measurements (three are those of functionals that match molecular beams, one of them RPBE), the mean absolute error was 0.41 eV (46% of the mean size) in rev-vdW-DF2, 0.50 (55%) in r²SCAN+rVV10, 0.35 (39%) in optB88-vdW and 0.16 (18%) in RPBE. On average rev-vdW-DF2 put the 7 from the gas 0.56 eV (77%) too low, the 5 splittings on the surface 0.29 eV (31%) too low and the 3 recombinations 0.28 eV (22%) too high. In rev-vdW-DF2, 29 differences between them of over 0.2 eV (0.87 on average) were 58% off, and 86% had the right sign. So rev-vdW-DF2 missed our pass mark (0.2 eV and 25%, with differences under 50% off and 85% right in sign). RPBE met it. Trends between faces are barely tested. No measured case had a halogen, a precursor or a large ligand, or was on Mo or a silicide.", "A random 162 steps were searched again on PET-MAD alone, about three times as hard and from another seed. In rev-vdW-DF2 its top was over 0.1 eV lower (about 14% of a typical barrier) in 24, and that much higher in 11. Only 10 of the lower ones were converged saddles that lead to the products, and those were at most 0.5 eV lower.", "As a test of the program alone, VASP made r²SCAN+rVV10 single points on the same structures for 1099 steps of smaller fragments without spin. Its barriers differed from our DFT code's by a mean 0.004 eV (0.6% of their mean size), and by at most 0.03."], "outcome": "The top is a saddle that was converged on DFT's forces, with a negative curvature along its mode. DFT relaxations from its two sides gave the structures before and after it. Those could stop at 0.05 eV/Å, so either may be a shelf and no true minimum.", "top_above_the_reactants_eV": {"rev-vdW-DF2": 1.29, "r²SCAN+rVV10": 1.26, "optB88-vdW": 1.35, "RPBE": 1.61, "range": "0.35 eV, 25% of their mean size (0.09 eV without RPBE)"}, "reaction_energy_eV": {"rev-vdW-DF2": -0.01, "r²SCAN+rVV10": -0.18, "optB88-vdW": 0.08, "RPBE": 0.33, "range": "0.51 eV, 340% of their mean size (0.26 eV without RPBE)", "signs": "differ"}, "rates": {"about": "By transition-state theory, at kT/h over the highest in free energy of the top and the two sides, with no tunnelling, diffusion or count of equivalent paths. Where two fragments meet, a constant is per site, and is to be multiplied by both coverages. The adsorbate's atoms vibrate harmonically on a rigid slab, with imaginary modes and those under 50 cm⁻¹ raised to that, which understates the entropy of what is loosely bound.", "°C": [200, 300, 400], "forward": {"rev-vdW-DF2_zero_point_change_to_the_top_eV": -0.16, "rev-vdW-DF2_prefactor_over_the_top_at_300_°C_per_s": "1.3e+12", "log10_rate_constant_per_s": {"rev-vdW-DF2": [0.1, 2.2, 3.7], "r²SCAN+rVV10": [0.4, 2.5, 3.9], "optB88-vdW": [-0.5, 1.7, 3.3], "RPBE": [-3.3, -0.6, 1.3], "range": [3.7, 3.1, 2.6], "range_without_RPBE": [0.9, 0.8, 0.6]}}, "backward": {"rev-vdW-DF2_zero_point_change_to_the_top_eV": -0.14, "rev-vdW-DF2_prefactor_over_the_top_at_300_°C_per_s": "8.4e+12", "log10_rate_constant_per_s": {"rev-vdW-DF2": [0.6, 2.7, 4.3], "r²SCAN+rVV10": [-0.9, 1.6, 3.3], "optB88-vdW": [0.9, 3.0, 4.5], "RPBE": [0.8, 2.9, 4.5], "range": [1.8, 1.4, 1.2], "range_without_RPBE": [1.8, 1.4, 1.2]}}}, "in_rev-vdW-DF2": {"apart": {"CCCH2CH2C(O)O*": "C to 4 Ir; C to 2 Ir; O to 1 Ir (×2)", "O*": "O to 2 Ir", "CCCH2CHC(O)O*": "C to 2 Ir (×2); C to 1 Ir; O to 1 Ir; O to 2 Ir", "OH*": "O to 2 Ir"}, "along_the_path": {"before": {"eV_against_the_top_on_the_structures_mesh": -0.84, "parting_C6–H8_Å": 1.1, "forming_H8–O12_Å": 2.12, "bonded": "C to 4 Ir; C to 2 Ir; O to 1 Ir (×2); O to 2 Ir"}, "top": {"eV_against_the_top_on_the_structures_mesh": 0.0, "parting_C6–H8_Å": 1.55, "forming_H8–O12_Å": 1.09, "bonded": "C to 2 Ir (×2); O to 2 Ir (×2); O to 1 Ir"}, "after": {"eV_against_the_top_on_the_structures_mesh": -0.02, "parting_C6–H8_Å": 1.83, "forming_H8–O12_Å": 1.01, "bonded": "C to 2 Ir (×2); O to 2 Ir (×2); O to 1 Ir"}}, "at_the_top": {"bonds_to_the_slab_Å": {"C1–Ir(s)": [1.98, 2.02], "C2–Ir(s)": [2.11, 2.15], "O10–Ir(s)": [2.09, 2.16], "O11–Ir(s)": [2.21], "O12–Ir(s)": [2.04, 2.05]}, "own_bonds_Å": {"C1–C2": 1.41, "C2–C3": 1.53, "C3–C6": 1.52, "C6–C9": 1.42, "C9–O10": 1.37, "C9–O11": 1.29}, "bader_charge_e": -1.7, "bader_charges_e": {"C1": -0.32, "C2": -0.22, "C3": 0.08, "C6": -0.12, "C9": 1.23, "O10": -1.0, "O11": -1.07, "O12": -0.92}, "work_function_eV": {"clean": 5.81, "with_it": 5.25}, "d_band_centre_of_the_bonded_atoms_when_clean_eV": -2.02, "largest_move_of_a_slab_atom_Å": 0.13, "wavenumbers_cm-1": "487i 135 144 167 225 240 277 297 330 357 384 416 439 464 531 540 620 644 704 808 862 897 961 1013 1057 1145 1175 1231 1255 1272 1371 1399 1728 2904 2966 3076", "structure_Å": "C1 0.00 0.00 1.18; C2 -1.33 0.06 1.65; C3 -1.82 0.48 3.03; H4 -2.02 -0.42 3.63; H5 -0.96 1.00 3.51; C6 -3.06 1.36 3.03; H7 -3.75 1.30 3.88; H8 -3.99 0.44 2.20; C9 -3.09 2.56 2.28; O10 -1.93 2.83 1.60; O11 -4.08 3.38 2.14; O12 -4.74 0.04 1.51; Ir(s) 0.94 -1.36 0.09; Ir(s) 0.94 1.39 0.07; Ir(s) -1.83 -1.36 0.11; Ir(s) -1.82 1.33 0.05; Ir(s) -1.77 4.23 0.05; Ir(s) -4.56 4.14 0.12; Ir(s) -4.56 -1.43 0.09; Ir(s) -4.60 1.38 -0.03"}}, "run_times": ["a search for a fragment's poses with the learned potential PET-MAD (91 atoms): 639 s on 16 vCPUs (Intel Xeon).", "a search for a step's saddles with the learned potential PET-MAD (92 atoms): 2,691 s on 16 vCPUs (Intel Xeon).", "rev-vdW-DF2 search for a saddle and its ends in our DFT code, with the learned potential PET-MAD choosing the steps (92 atoms): 1,154 s on 16 vCPUs (AMD EPYC).", "rev-vdW-DF2 relaxation of a slab in our DFT code (80 atoms): 58 s on 16 vCPUs (Intel Xeon).", "rev-vdW-DF2 single point on a slab in our DFT code, with a search for lower electronic states, 3 runs (80 to 92 atoms): 29 to 719 s each on 16 vCPUs (AMD EPYC, Intel Xeon).", "r²SCAN+rVV10 single point on a slab in our DFT code, with a search for lower electronic states, 2 runs (80 to 92 atoms): 193 to 269 s each on 16 vCPUs (AMD EPYC, Intel Xeon).", "optB88-vdW single point on a slab in our DFT code, with a search for lower electronic states, 2 runs (80 to 92 atoms): 49 to 82 s each on 16 vCPUs (AMD EPYC).", "RPBE single point on a slab in our DFT code, with a search for lower electronic states, 2 runs (80 to 92 atoms): 55 to 56 s each on 16 vCPUs (AMD EPYC).", "searches for saddles and their ends with a learned potential, and not DFT (92 atoms): 8 s on one shared H100.", "rev-vdW-DF2 force constants of an adsorbate by finite differences in our DFT code, 2 runs (92 atoms): 1,155 to 1,620 s each on 16 vCPUs (AMD EPYC, Intel Xeon)."]}